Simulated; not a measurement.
{"formula": "BiScO4", "space_group": "Cmmm", "property": "elastic stiffness", "method": {"name": "r²SCAN, from the stresses under strains of about 1% with the atoms relaxed, at 0 K", "program": "dft", "known_error": "In our tests of r²SCAN on semiconductors and insulators without moments, the bulk modulus was typically 6% from the measured one (167 crystals), and the shear modulus 4%, mostly too high (57)."}, "notes": ["The constants are the independent ones, in Voigt's notation, with x along a and y in the plane of a and b.", "The first three moduli are a polycrystal's, as Hill's means of Reuss's and Voigt's bounds, and they give the sound speeds and the Debye temperature. The hydrostatic bulk modulus is a single crystal's, in the limit of zero pressure. The minimum conductivity is Cahill's estimate of what vibrations alone would carry in the same solid fully disordered, at high temperature, and isn't the crystal's.", "An elastically stable crystal can still have unstable vibrations.", "The values leave out spin–orbit coupling.", "The remaining notes are on the crystal's structure and ground state.", "The ground state's two gaps alone don't show whether spin–orbit coupling has inverted the bands."], "caution": "Some of these results are doubtful; see the notes after them.", "structure": {"cell": {"a": 6.735, "b": 6.992, "c": 3.282}, "sites": [["Bi", "2a", 0, 0, 0], ["Sc", "2c", 0.5, 0, 0.5], ["O", "4g", 0.3059, 0, 0], ["O", "4j", 0, 0.1952, 0.5]], "relaxed_in": "r²SCAN", "starting_structure": "a calculated one from the Alexandria database"}, "values": {"bulk_modulus_GPa": 166, "shear_modulus_GPa": 79.2, "young_modulus_GPa": 205, "poisson_ratio": 0.29, "elastically_stable": true, "elastic_constants_GPa": {"C11": 394, "C12": 6.7, "C13": 124, "C22": 298, "C23": 115, "C33": 344, "C44": 71.0, "C55": 94.6, "C66": 30.1}, "density_g_per_cm3": 6.83, "hydrostatic_bulk_modulus_GPa": 162, "bulk_modulus_bounds_GPa": [162, 170], "shear_modulus_bounds_GPa": [66.7, 91.8], "universal_anisotropy_index": 1.9, "bulk_over_shear_modulus": 2.09, "young_moduli_along_x_y_z_GPa": [345, 256, 263], "linear_compressibilities_along_x_y_z_per_TPa": [2.12, 2.85, 1.19], "longitudinal_sound_speed_km_per_s": 6.3, "transverse_sound_speed_km_per_s": 3.41, "mean_sound_speed_km_per_s": 3.8, "debye_temperature_K": 483, "minimum_lattice_thermal_conductivity_W_per_m_K": 1.3}, "ground_state": {"method": "r²SCAN", "program": "dft", "energy_above_hull_meV_per_atom": 22, "magnetic_order": "none"}, "notes_on_the_results": {"notes": ["The crystal is so anisotropic that its polycrystal's shear modulus, and what follows from that, is only a rough guide.", "The remaining notes are on the crystal's structure and ground state.", "At its size, the gap in r²SCAN is typically 20 to 40% too narrow, by our tests, and can be under half the real one."]}, "run_times": {"this_property": ["r²SCAN relaxation in a fixed cell for the elastic constants, 7 runs (6 atoms, 700 k-points): from 6 s (1 step) to 13 s (4 steps) on 16 vCPUs (AMD EPYC), summing to 68 s."]}}